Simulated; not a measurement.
{"formula": "LuAgO2", "space_group": "P6_3/mmc", "property": "Bader charges", "method": {"name": "r²SCAN, with Bader's analysis of the density", "program": "our DFT code", "known_error": "In our tests on over 100 crystals, our DFT code's and VASP's mean charges of an element differed by 0.01 e in the median, and by about 0.3 e at most, in perchlorates, where our DFT code's match a calculation with all the electrons."}, "notes": ["A Bader charge is not an oxidation state: in a salt it's usually smaller, and in an alloy it also counts how the atoms share the space.", "Our own script averages the atoms' charges, and gives any maximum of the density on a bond between two like atoms of a non-metal or metalloid to those atoms.", "The remaining notes are on the crystal's structure and ground state.", "r²SCAN puts Cu's and Ag's filled d levels too high, so such a compound's gap is typically 0.8 to 1.5 eV too narrow, and can close."], "structure": {"cell": {"a": 3.4, "c": 12.464}, "sites": [["Ag", "2c", "1/3", "2/3", 0.25], ["Lu", "2a", 0, 0, 0], ["O", "4f", "1/3", "2/3", 0.0841]], "relaxed_in": "r²SCAN", "starting_structure": "a calculated one from the Open Quantum Materials Database"}, "values": {"mean_charges_e": {"Ag": 0.49, "Lu": 2.19, "O": -1.34}, "mean_basin_volumes_Å3": {"Ag": 22.5, "Lu": 12.0, "O": 14.0}}, "ground_state": {"method": "r²SCAN", "program": "our DFT code", "energy_above_hull_meV_per_atom": 0, "magnetic_order": "none"}, "run_times": {"this_property": ["Our DFT code, r²SCAN single point with Bader charges (8 atoms, 363 k-points): 13 s on 4 vCPUs (Intel Xeon)."]}}